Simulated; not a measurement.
{"formula": "C2H7GdO8S", "space_group": "P-1", "property": "refractive index and optical absorption", "method": {"name": "r²SCAN+rVV10 by independent particles, moved to HSE06's gap, without excitons, local fields, phonons or spin–orbit coupling", "program": "dft", "known_error": "We have no test on magnets, and in our tests on 54 other crystals with direct gaps over 1.2 eV, it missed the refractive index measured below the gap by 3% on average."}, "notes": ["In a magnet one shift for all transitions is crude, and those within an ion's own shell, which colour many such crystals, are missing. Local fields would lower the index and the absorption most for light polarised perpendicular to its layers. In our tests on four layered semiconductors, that index less the one within the layers was 0.2 to 0.6 too high, so a large birefringence may be half the real one, and a small one many times too small or of the wrong sign. r²SCAN+rVV10 misplaces the f levels of Gd, so the transitions from or to them are unreliable.", "The onsets share the error of HSE06's gap. In our tests on 19 crystals other than halides to which it gave over 6 eV, HSE06 missed the measured gap, mostly an edge of absorption, by 0.65 eV on average, and was usually too narrow.", "Coordinates of k are in the reciprocal axes of the conventional cell.", "The remaining notes are on the crystal's structure and ground state.", "The gap in r²SCAN+rVV10 is typically 20 to 30% too narrow, by our tests.", "r²SCAN+rVV10 can choose the wrong magnetic order, or give one to a crystal that really has none."], "caution": "The crystal's structure or ground state is in some doubt; see the notes after the results.", "values": {"refractive_index_at_long_wavelengths": 1.63, "electronic_permittivity": 2.64, "refractive_index_at_589_nm": 1.64, "refractive_index_at_589_nm_by_polarisation": {"at 36° from c": 1.6, "at 43° from a": 1.66, "at 12° from b": 1.66}, "birefringence_at_long_wavelengths": 0.061, "birefringence_at_589_nm": 0.064, "abbe_number": 77, "onset_of_direct_absorption_at_1_per_μm_eV": 6.86, "onset_above_band_gap_eV": 0.09, "onset_of_direct_absorption_at_10_per_μm_eV": 7.75, "direct_absorption_at_589_nm_per_μm": 0, "efficiency_of_an_ideal_solar_cell_0.5_μm_thick_by_direct_absorption_percent": 0.0}, "structure": {"cell": {"a": 6.693, "b": 6.812, "c": 8.557, "alpha": 68.32, "beta": 89.84, "gamma": 72.83}, "sites": [["Gd", "2i", 0.1185, 0.1477, 0.1323], ["H", "2i", 0.0724, 0.5206, 0.7108], ["H", "2i", 0.1155, 0.2962, 0.4268], ["H", "2i", 0.1759, 0.8188, 0.5069], ["H", "2i", 0.4036, 0.8159, 0.4486], ["H", "2i", 0.485, 0.3135, 0.2804], ["H", "2i", 0.4139, 0.4716, 0.8381], ["H", "2i", 0.4531, 0.5514, 0.3354], ["C", "2i", 0.2614, 0.6148, 0.1147], ["C", "2i", 0.4574, 0.4915, 0.2336], ["O", "2i", -0.0032, 0.6811, 0.6589], ["O", "2i", 0.1624, 0.9722, 0.7368], ["O", "2i", 0.1722, 0.8196, 0.0809], ["O", "2i", 0.1811, 0.5199, 0.0401], ["O", "2i", 0.21, 0.2406, 0.8457], ["O", "2i", 0.2524, 0.8747, 0.4119], ["O", "2i", 0.3166, 0.2502, 0.5743], ["O", "2i", 0.4885, 0.0513, 0.1681], ["S", "2i", 0.3005, 0.1014, 0.7473]], "relaxed_in": "r²SCAN+rVV10", "starting_structure": "a calculated one from the Materials Project"}, "ground_state": {"method": "r²SCAN+rVV10", "program": "dft", "energy_above_hull_meV_per_atom": 31, "magnetic_order": "ferromagnetic", "kind_of_order_is_decided_in_this_method": false}, "notes_on_the_results": {"notes": ["Every transition is moved up by 2.00 eV, which makes the least direct gap 6.80 eV, as in HSE06. The band gap in HSE06 is 6.77 eV, and without phonons nothing is absorbed between the two.", "The transition across r²SCAN+rVV10's least direct gap, at a point near k = (0.35, 0.57, 0.46), is forbidden or nearly so: its Kane energy 2|p|²/m is under 0.01 eV. The first transition at that point whose mean Kane energy is 1 eV or more lies 1.79 eV higher.", "The polarisations' onsets lie close together: their spread, from where one reaches 1 per μm to where all do, is 0.04 eV.", "Up to 14 eV, the mean ε₂, smoothed by 0.1 eV, has peaks of 0.30 at 7.0 eV, 1.1 at 8.9 eV, 2.8 at 10.7 eV and 2.8 at 12.6 eV.", "The remaining notes are on the crystal's structure and ground state.", "The magnetic order is undecided, since the lowest states are too close to rank with confidence."]}, "run_times": {"this_property": ["HSE06 single point with band energies (38 atoms, 18 k-points, bands at 9 k-points, spin-polarised): 48 s on 16 vCPUs (AMD EPYC).", "r²SCAN+rVV10 single point with independent-particle optics (38 atoms, 120 k-points, 60-point k-mesh for the optics, 206 bands, k·p interpolation between the k-points, spin-polarised): 86 s on 16 vCPUs (AMD EPYC).", "r²SCAN+rVV10 single point with independent-particle optics (38 atoms, 120 k-points, 1 k-point for the optics, 84 empty bands, spin-polarised): 2.2 min on 16 vCPUs (AMD EPYC).", "Together these used 70 vCPU-minutes."]}}